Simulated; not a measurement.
{"formula": "Sr2Ir2Ge", "space_group": "C2/c", "property": "Bader charges", "method": {"name": "r²SCAN, with Bader's analysis of the density", "program": "our DFT code", "known_error": "In our tests on over 100 crystals, our DFT code's and VASP's mean charges of an element differed by 0.01 e in the median, and by about 0.3 e at most, in perchlorates, where our DFT code's match a calculation with all the electrons."}, "notes": ["A Bader charge is not an oxidation state: in a salt it's usually smaller, and in an alloy it also counts how the atoms share the space.", "Our own script averages the atoms' charges, and gives any maximum of the density on a bond between two like atoms of a non-metal or metalloid to those atoms.", "Electrons between the atoms, as in an electride, count as an atom's unless the density has a maximum there.", "The values leave out spin–orbit coupling."], "structure": {"cell": {"a": 9.849, "b": 6.149, "c": 7.703, "beta": 100.82}, "sites": [["Sr", "8f", 0.1463, 0.1356, 0.1382], ["Ir", "8f", 0.1377, 0.3514, 0.51], ["Ge", "4e", 0, 0.5703, 0.25]], "relaxed_in": "r²SCAN", "starting_structure": "a calculated one from the Open Quantum Materials Database"}, "values": {"mean_charges_e": {"Sr": 1.32, "Ir": -1.28, "Ge": -0.08}, "mean_basin_volumes_Å3": {"Sr": 18.8, "Ir": 28.0, "Ge": 20.9}}, "ground_state": {"method": "r²SCAN", "program": "our DFT code", "energy_above_hull_meV_per_atom": 0, "magnetic_order": "none"}, "run_times": {"this_property": ["Our DFT code, r²SCAN single point with Bader charges (10 atoms, 405 k-points): 15 s on 16 vCPUs (AMD EPYC)."]}}